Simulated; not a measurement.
{"formula": "CaYCuTe3", "space_group": "P2_1/m", "property": "surface energy and band edges", "of": {"face": "(1 0 -1)", "termination": "Ca, with Te at 1.05 Å beneath it as cut"}, "method": {"name": "r²SCAN+rVV10 on a slab, with HSE06 for the band edges that are marked so", "program": "dft", "known_error": "In our tests on ten faces, ionisation energies were on average 0.4 eV off in HSE06 and 0.8 in r²SCAN, and up to 1.1 and 1.7 too low (MgO), and seven faces' affinities 0.3 and 0.4 eV off on average, and up to 0.9 and 1.2; the surface energy is untested."}, "notes": ["The cut breaks 8.2 Ca–Te (3.21 Å) bonds per nm², for the two new faces together.", "The slab is bare and stoichiometric. A learned potential (PET-OMat) chose its cut and starting positions, from which r²SCAN+rVV10 relaxed it, with its middle held. A reconstruction may have been missed.", "The values leave out spin–orbit coupling.", "The remaining notes are on the crystal's structure and ground state.", "r²SCAN+rVV10 puts Cu's and Ag's filled d levels too high, so such a compound's gap is typically 0.6 to 1.1 eV too narrow, and can close."], "structure": {"cell": {"a": 8.533, "b": 4.222, "c": 9.896, "beta": 102.46}, "sites": [["Ca", "2e", 0.1953, 0.25, 0.2737], ["Y", "2e", 0.6775, 0.25, 0.1677], ["Cu", "2e", 0.073, 0.25, 0.579], ["Te", "2e", 0.0748, 0.25, 0.8493], ["Te", "2e", 0.5844, 0.25, 0.8435], ["Te", "2e", 0.7567, 0.25, 0.4793]], "relaxed_in": "r²SCAN+rVV10", "starting_structure": "a calculated one from the Alexandria database", "slab": {"atoms": 36, "thickness_A": 21.3, "surface_cell": {"a": 4.22, "b": 11.59, "gamma": 90.0}}}, "values": {"surface_energy_J_per_m2": 0.48, "ionisation_energy_eV": 3.87, "electron_affinity_eV": 3.28, "ionisation_energy_hse06_eV": 4.19, "electron_affinity_hse06_eV": 3.12, "gap_at_face_eV": 0.58, "tensile_surface_stress_averaged_over_directions_N_per_m": -0.6, "outer_atoms_move_out_from_slab_middle_A": {"Ca": -0.65}}, "ground_state": {"method": "r²SCAN+rVV10", "program": "dft", "energy_above_hull_meV_per_atom": 18, "magnetic_order": "none"}, "run_times": {"this_property": ["The learned potential PET-OMat, first guess at the structure, which DFT may not use (12 atoms): 8 s on 4 vCPUs (AMD EPYC).", "The learned potential PET-OMat, screening and relaxations of candidate slabs, 3 runs (at most 128 atoms): from 46 s (1 face) to 4.9 min (13 faces) on 16 vCPUs, summing to 6.5 min.", "r²SCAN+rVV10 relaxation in a fixed cell, 6 runs (cell with vacuum): from 20 s (24 atoms, 12 k-points, 6 steps) to 92 s (36 atoms, 18 k-points, 6 steps) on 16 vCPUs, summing to 4.0 min.", "r²SCAN+rVV10 single point, 9 runs: from 6 s (12 atoms, 105 k-points) to 42 s (36 atoms, 21 k-points, cell with vacuum) on 16 vCPUs, summing to 2.8 min.", "r²SCAN+rVV10 single point, 3 runs (24 atoms, 8 k-points, cell with vacuum): 35 to 59 s each on 4 vCPUs (Intel Xeon), summing to 2.2 min.", "r²SCAN+rVV10 single point with band energies, 3 runs (36 atoms, cell with vacuum): from 41 s to 71 s (both of those: 21 k-points, bands at 21 k-points) on 16 vCPUs, summing to 2.8 min.", "r²SCAN+rVV10 single point with band energies, 2 runs (12 atoms, bands at 1 k-point): 16 s (48 k-points) and 20 s (70 k-points) on 4 vCPUs (Intel Xeon).", "HSE06 single point with band energies (12 atoms, 48 k-points, bands at 1 k-point): 36 s on 16 vCPUs (Intel Xeon).", "HSE06 single point (12 atoms, 48 k-points): 3.0 min on 16 vCPUs (AMD EPYC).", "HSE06 single point, 3 runs (24 atoms, 8 k-points, cell with vacuum): 40 to 90 s each on 16 vCPUs, summing to 3.4 min.", "Together these used 6.4 vCPU-hours.", "These runs were for 3 cuts of its faces together."]}}